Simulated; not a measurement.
{"formula": "La2Au4InGa3", "space_group": "P-4m2", "property": "orbital make-up of the electronic states", "method": {"name": "r²SCAN, with Löwdin's projections of the states", "program": "our DFT code", "known_error": "In our tests on 61 crystals, our DFT code and VASP agreed within 0.05 eV on a centre and 1 point on a share nine times in ten, but another choice of orbitals often changes a share by 10 to 60% of itself, and typically moves a centre by 0.1 eV, or by 0.3 for an early metal's d and 0.7 for a metal's p."}, "notes": ["Our DFT code projects the states on free atoms' orbitals, made orthogonal by Löwdin's method, and our own script averages over energy, so counts and shares are approximate.", "A shell's centre is the mean energy of the middle 80% of its filled states, over all its element's atoms, and its marks are the means around their 10% and 90% points. Its count includes its share of the bonds, so a formally empty shell has one too.", "Energies are from the Fermi level, and states are counted down to −12 eV, or −17 for La 5d, In 5s, In 5p, Ga 4s and Ga 4p. A shell may have gaps between its marks, so its centre is a mean and needn't be a level. Weight in a distant band can pull a mark far out, and the centre too.", "Densities of states are of both spins, and are converged to about 5%, except beside narrow peaks and in dips. Those at the Fermi level are averaged over about 0.1 eV, so beside a steep edge they take in its tail.", "The rest of the states lies in shells that aren't named, such as most elements' outer s, or in no orbital, as between the atoms. Most metals' empty p shells aren't projected on, so their neighbours' counts and shares take in part of that weight.", "The d shell of La is wide enough to take in part of the neighbours' states, so its weight in the filled states and at the Fermi level can be too high.", "The f shell of La is empty in the free atom, so its count is mixed in from other states, and its weight in the filled states and at the Fermi level depends much on the projection.", "These states are calculated without spin–orbit coupling, which would split Au 5d and In 5p."], "structure": {"cell": {"a": 4.475, "c": 10.811}, "sites": [["La", "2g", 0, 0.5, 0.2401], ["Au", "1a", 0, 0, 0], ["Au", "1b", 0.5, 0.5, 0], ["Au", "2g", 0, 0.5, 0.6427], ["In", "1c", 0.5, 0.5, 0.5], ["Ga", "1d", 0, 0, 0.5], ["Ga", "2g", 0, 0.5, 0.8749]], "relaxed_in": "r²SCAN", "starting_structure": "a calculated one from the Alexandria database"}, "values": {"filled_shells": {"La 5d": {"electrons_per_atom": 2.1, "centre_eV": -2.38, "lower_mark_eV": -6.9, "upper_mark_eV": -0.2}, "La 4f": {"electrons_per_atom": 0.2, "centre_eV": -1.88, "lower_mark_eV": -5.4, "upper_mark_eV": -0.2}, "Au 5d": {"electrons_per_atom": 9.5, "centre_eV": -5.06, "lower_mark_eV": -6.1, "upper_mark_eV": -3.8}, "In 5s": {"electrons_per_atom": 1.2, "centre_eV": -5.88, "lower_mark_eV": -8.9, "upper_mark_eV": -1.8}, "In 5p": {"electrons_per_atom": 2.2, "centre_eV": -3.17, "lower_mark_eV": -7.5, "upper_mark_eV": -0.4}, "Ga 4s": {"electrons_per_atom": 1.3, "centre_eV": -6.49, "lower_mark_eV": -8.9, "upper_mark_eV": -1.7}, "Ga 4p": {"electrons_per_atom": 2.4, "centre_eV": -2.95, "lower_mark_eV": -6.5, "upper_mark_eV": -0.4}}, "states_at_the_fermi_level_per_eV_per_atom": 0.55, "mean_states_per_eV_per_atom_in_ranges_from_the_fermi_level": {"−1.5 to 0 eV": 0.51, "−0.3 to 0 eV": 0.52, "0 to 0.3 eV": 0.47, "0 to 1.5 eV": 0.4}, "shares_at_the_fermi_level_percent": {"La 5d": 37, "Ga 4p": 31, "Au 5d": 9, "In 5p": 8, "La 4f": 4, "Ga 4s": 3, "In 5s": 1, "the rest": 8}, "states_at_the_fermi_level_per_eV_per_atom_of_its_element": {"La 5d": 1.03, "La 4f": 0.11, "Au 5d": 0.13, "In 5s": 0.035, "In 5p": 0.42, "Ga 4s": 0.05, "Ga 4p": 0.57}}, "ground_state": {"method": "r²SCAN", "program": "our DFT code", "energy_above_hull_meV_per_atom": 6, "magnetic_order": "none"}, "notes_on_the_results": {"notes": ["Within 1.5 eV of the Fermi level the density of states, per eV and atom and averaged over about 0.1 eV, is highest (0.64) at −0.65 eV. Within 1.5 eV of the Fermi level it is lowest (0.33) at +1.20 eV."]}, "run_times": {"this_property": ["Our DFT code, r²SCAN single point with density of states (10 atoms, 256 k-points, 1,350-point k-mesh for the density of states): 36 s on 16 vCPUs (AMD EPYC)."]}}